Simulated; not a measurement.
{"formula": "Cs2CO3", "space_group": "P2_1/c", "property": "orbital make-up of the electronic states", "method": {"name": "r²SCAN, with Löwdin's projections of the states", "program": "our DFT code", "known_error": "In our tests on 61 crystals, our DFT code and VASP agreed within 0.05 eV on a centre and 1 point on a share nine times in ten, but another choice of orbitals often changes a share by 10 to 60% of itself, and typically moves a centre by 0.1 eV, or by 0.3 for an early metal's d and 0.7 for a metal's p."}, "notes": ["Our DFT code projects the states on free atoms' orbitals, made orthogonal by Löwdin's method, and our own script averages over energy, so counts and shares are approximate.", "A shell's centre is the mean energy of the middle 80% of its filled states, over all its element's atoms, and its marks are the means around their 10% and 90% points. Its count includes its share of the bonds, so a formally empty shell has one too.", "What a shell has below the lowest energy that is counted, as in the 2s bands of N, O and F, is left out, so its count can be short.", "Energies are from the valence-band top, and states are counted down to −12 eV, or −17 for Cs 5p. A shell may have gaps between its marks, so its centre is a mean and needn't be a level. Weight in a distant band can pull a mark far out, and the centre too.", "The shares of the highest filled and the lowest empty state are means over any states that are degenerate with them. Those within 0.3 eV can differ, since a flatter band nearby can outweigh that state.", "The empty d shell of Cs isn't projected on, so the other atoms' shares take in part of that weight.", "These states are calculated without spin–orbit coupling, which would split Cs 5p.", "The remaining notes are on the crystal's structure and ground state.", "The gap in r²SCAN is typically 20 to 30% too narrow, by our tests."], "caution": "Some of these results are doubtful; see the notes after them.", "values": {"filled_shells": {"Cs 5p": {"electrons_per_atom": 5.9, "centre_eV": -7.42, "lower_mark_eV": -8.2, "upper_mark_eV": -6.3}, "C 2p": {"electrons_per_atom": 1.4, "centre_eV": -5.49, "lower_mark_eV": -7.0, "upper_mark_eV": -5.2}, "O 2p": {"electrons_per_atom": 4.9, "centre_eV": -2.73, "lower_mark_eV": -6.8, "upper_mark_eV": -0.4}}, "shares_within_0.3_eV_of_the_valence_band_top_percent": {"O 2p": 98, "the rest": 2}, "shares_within_0.3_eV_of_the_conduction_band_bottom_percent": {"O 2p": 1, "C 2p": 1, "the rest": 98}, "shares_of_the_highest_filled_state_percent": {"O 2p": 98, "the rest": 2}, "shares_of_the_lowest_empty_state_percent": {"O 2p": 1, "the rest": 99}}, "structure": {"cell": {"a": 6.105, "b": 10.106, "c": 8.301, "beta": 97.15}, "sites": [["Cs", "4e", 0.2453, 0.1976, 0.4857], ["Cs", "4e", 0.2528, 0.5886, 0.3324], ["C", "4e", 0.2675, 0.5708, 0.7389], ["O", "4e", 0.1331, 0.606, 0.8395], ["O", "4e", 0.2458, 0.044, 0.1688], ["O", "4e", 0.4252, 0.6487, 0.7073]], "relaxed_in": "r²SCAN", "starting_structure": "a calculated one from the Materials Project"}, "ground_state": {"method": "r²SCAN", "program": "our DFT code", "energy_above_hull_meV_per_atom": 0, "magnetic_order": "none"}, "notes_on_the_results": {"notes": ["The highest energy at which Cs 5p holds most of the states is −6.58 eV, and the next band begins 0.85 eV above that.", "The rest of the states lies in shells that aren't named, such as most elements' outer s, or in no orbital, as between the atoms. At the conduction-band bottom it is so large that the named shells are a poor description. Most metals' empty p shells aren't projected on, so their neighbours' counts and shares take in part of that weight."]}, "run_times": {"this_property": ["Our DFT code, r²SCAN single point with density of states (24 atoms, 36 k-points, 378-point k-mesh for the density of states): 58 s on 16 vCPUs (AMD EPYC)."]}}